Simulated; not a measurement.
{"formula": "CaWO4", "space_group": "I4_1/a", "property": "point defect", "of": {"defect": "Ca on W's site"}, "method": {"name": "DD-RSH-CAM supercell at one k-point, with the atoms held where r²SCAN left them after a search in PBEsol, and corrected for its size", "program": "VASP 6.6.1, with our DFT code for the band gap and the permittivities, and pydefect 0.10.1 for the correction", "known_error": "This sort of defect wasn't checked systematically, but donors' levels deeper than 0.1 eV were 0.4 eV from measured ones on average, and anion vacancies' 0.2 eV."}, "notes": ["Charges from +4 to −4 were calculated, in a supercell of 60 atoms whose images lie 10.0 Å apart. There, at one mean-value k-point, away from Γ, VASP relaxed 31 defect structures with PBEsol, and then, with r²SCAN, the best at each charge that the defect held. A relaxation stops, often at its first step in the second functional, once it is predicted to gain under 4 meV more in the first or 8 meV in the second, and that gain is counted. One that runs out of steps may have up to 50 meV left. The size correction (after Kumagai and Oba) uses a static permittivity of 9.3 to 10.9 by axis.", "The remaining notes are on the crystal's structure and ground state.", "In a wide-gap oxide of Ti, V, Nb, Ta, Mo or W, the gap in r²SCAN is typically 0 to 15% below the measured edge of absorption, by our tests."], "caution": "Some of these results are doubtful; see the notes after them.", "values": {"host_band_gap_eV": 7.34, "stable_charges": [4, 2, 1, 0, -1, -2, -4], "further_charges_may_be_stable": true, "transition_levels": [{"charges": "+4/+2", "above_valence_band_eV": 2.07, "below_conduction_band_eV": 5.27}, {"charges": "+2/+1", "above_valence_band_eV": 2.49, "below_conduction_band_eV": 4.85}, {"charges": "+1/0", "above_valence_band_eV": 2.95, "below_conduction_band_eV": 4.39}, {"charges": "0/-1", "above_valence_band_eV": 3.13, "below_conduction_band_eV": 4.2}, {"charges": "-1/-2", "above_valence_band_eV": 3.89, "below_conduction_band_eV": 3.45}, {"charges": "-2/-4", "above_valence_band_eV": 3.98, "below_conduction_band_eV": 3.36}]}, "structure": {"origin_choice": 2, "cell": {"a": 5.243, "c": 11.342}, "sites": [["Ca", "4a", 0, 0.25, 0.125], ["W", "4b", 0, 0.25, 0.625], ["O", "16f", 0.1533, 0.0086, 0.711]], "relaxed_in": "r²SCAN", "starting_structure": "a measured one from the Crystallography Open Database"}, "ground_state": {"method": "r²SCAN", "program": "our DFT code", "energy_above_hull_meV_per_atom": 0, "magnetic_order": "none"}, "notes_on_the_results": {"notes": ["VASP then ran DD-RSH-CAM on nine of the defect's structures and on the perfect cell, with the atoms held. Those are the states that were stable in r²SCAN or might become so, and the hybrid hasn't tested any other charge. The valence-band top is the perfect cell's highest level, moved by r²SCAN's step from its k-point to the true top, and the gap of 7.3 eV is DD-RSH-CAM's by our DFT code. These values leave out spin–orbit coupling, which narrows the ground state's gap by 0.04 eV. DD-RSH-CAM's share of exact exchange falls from 100% at short range to 28% at long range, which is the inverse of the crystal's electronic permittivity, and is half way between at 0.3 Å. Where a band edge is made of d levels whose shell isn't full, DD-RSH-CAM's gap can be far too wide: by 1 to 3 eV in the monoxides from MnO to NiO (Liu et al., 2020, J. Phys.: Condens. Matter 32, 015502). In our tests it is 0.7 eV too wide in TiO₂, whose shell is empty, and in LiCoO₂, whose cobalt has no moment, it is 6.5 eV where HSE06 gives 4.2.", "As the Fermi level rises through the gap, the defect's charge goes from +4 to +2, then +1, then 0, then −1, then −2, then −4. (+4/+2) lies 2.07 eV above the valence-band top and 5.27 eV below the conduction-band bottom. It takes more than one electron at once (negative U), and there the charge +3 lies 0.46 eV higher. (+2/+1) lies 2.49 eV above the valence-band top and 4.85 eV below the conduction-band bottom. (+1/0) lies 2.95 eV above the valence-band top and 4.39 eV below the conduction-band bottom. (0/−1) lies 3.13 eV above the valence-band top and 4.20 eV below the conduction-band bottom. (−1/−2) lies 3.89 eV above the valence-band top and 3.45 eV below the conduction-band bottom. (−2/−4) lies 3.98 eV above the valence-band top and 3.36 eV below the conduction-band bottom. It takes more than one electron at once, but there the charge −3 lies 0.00 eV higher, so near that a negative U isn't shown.", "Counting from the valence-band top, the study from r²SCAN's energies, in HSE06's gap of 5.7 eV, has (+4/+2) at 0.93 eV; (+2/+1) at 1.05 eV; (+1/0) at 1.72 eV; (0/−1) at 2.07 eV; (−1/−2) at 2.51 eV; (−2/−4) at 2.74 eV. That puts (+4/+2) 4.76 eV, (+2/+1) 4.63 eV, (+1/0) 3.97 eV, (0/−1) 3.62 eV, (−1/−2) 3.18 eV and (−2/−4) 2.95 eV below HSE06's conduction-band bottom.", "At a charge of −4, it has 8 O at 2.25 to 2.70 Å, where W had 8 O at 1.79 to 2.89 Å. At a charge of −2, it has 6 O at 2.19 to 2.49 Å, where W had 4 O at 1.79 Å, and lies 0.3 Å off the site, and one O atom has moved 1.5 Å off its site. At a charge of −1, with one unpaired electron and 68% of the atoms' spin on one O, it has 6 O at 2.16 to 2.46 Å, where W had 4 O at 1.79 Å, and lies 0.5 Å off the site, and one O atom has moved 1.7 Å off its site. At a charge of 0, it has 6 O at 2.16 to 2.47 Å, where W had 4 O at 1.79 Å, and lies 0.5 Å off the site, and one O atom has moved 1.8 Å off its site. At a charge of +1, with one unpaired electron and 87% of the atoms' spin on two O, it has 7 O at 2.21 to 2.60 Å, where W had 4 O at 1.79 Å, and lies 0.5 Å off the site, and one O atom has moved 1.8 Å off its site.", "At a charge of +1, DD-RSH-CAM leaves a force of 3.0 eV/Å, net of any in the perfect cell, on an atom, so that state might gain up to some tenths of an eV by relaxing.", "This Ca has no valence electron left to give once the defect's charge is −4, so at −2 and 0 the further holes are on the host's atoms, some of which may have formed a new bond. Only the nearest neighbours are listed, so longer bonds may be left out.", "The charge 0 is stable by only 0.09 eV, which is within this method's error, so it may not be stable at all.", "The remaining notes are on the crystal's structure and ground state.", "An estimate puts this formula's other structure higher. It rests on a stored DFT result in our DFT code's r²SCAN+rVV10, shifted by a fit to the scale of our DFT code's r²SCAN. Only the shift depends on a structure that a learned potential relaxed."]}, "run_times": {"this_property": ["Our DFT code, r²SCAN DFPT permittivity and Born charges with their ground state (12 atoms, 75 k-points, further k-points of its own for the field's response): 5 s on 16 vCPUs (AMD EPYC).", "Our DFT code, RPA@r²SCAN dielectric matrix at one q-point with its ground state (12 atoms, 9 k-points, 650 empty bands, 150 eV screening cutoff): 12 s on 16 vCPUs (AMD EPYC).", "Our DFT code, DD-RSH-CAM single point (12 atoms, 32 k-points): 20 s on 16 vCPUs (AMD EPYC).", "Our DFT code, DD-RSH-CAM's screened stand-in single point with band energies (12 atoms, 32 k-points, bands at 1 k-point): 17 s on 16 vCPUs (AMD EPYC).", "Our DFT code, r²SCAN single point (12 atoms, 75 k-points): 6 s on 4 vCPUs (AMD EPYC).", "Our DFT code, HSE06 single point with band energies (12 atoms, 32 k-points, bands at 1 k-point): 16 s on 16 vCPUs (AMD EPYC).", "Our DFT code, r²SCAN single point with band energies (12 atoms, 128 k-points, bands at 4 k-points): 9 s on 4 vCPUs (AMD EPYC).", "Our DFT code, r²SCAN DFPT Γ-point phonons, permittivity and Born charges with their ground state (12 atoms, 75 k-points, further k-points of its own for the field's response): 15 s on 16 vCPUs (AMD EPYC).", "pydefect, finite-size charge corrections, 42 runs: 2 to 3 s each on 4 vCPUs, summing to 90 s.", "Its runs, timed or not, include those on the perfect crystal, and the semilocal search for the defect's structures."]}}